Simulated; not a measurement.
{"formula": "FeIn2TeO8", "space_group": "Cmmm", "property": "Raman spectrum", "method": {"name": "harmonic modes at Γ, from force constants by displacements in r²SCAN+U", "program": "The DFT code, with our own scripts for the modes and their symmetries", "known_error": "In our tests on 8 metals, half of 23 measured Raman lines were met within 2.1%, but three were 13 to 15% off."}, "notes": ["Only a few kinds of bond are examined in naming a mode's motion, so it may also stretch others.", "The lines' areas aren't calculated.", "Scattering by magnons is left out.", "The k-points can move a metal's low modes far: in our tests a denser mesh raised one by half in one metal, and made a large imaginary one real in another.", "Wavevectors q are in the reciprocal axes of the conventional cell.", "The values leave out spin–orbit coupling.", "The remaining notes are on the crystal's structure and ground state.", "r²SCAN+U can choose the wrong magnetic order, or give one to a crystal that really has none."], "caution": "Some of these results are doubtful; see the notes after them.", "structure": {"cell": {"a": 6.522, "b": 6.863, "c": 6.331}, "sites": [["Fe", "2a", 0, 0, 0], ["In", "4l", 0, 0.5, 0.2462], ["Te", "2d", 0, 0, 0.5], ["O", "4g", 0.2806, 0, 0], ["O", "4h", 0.2909, 0, 0.5], ["O", "8n", 0, 0.1815, 0.2627]], "relaxed_in": "r²SCAN+U (U = 2.5 eV on Fe)", "starting_structure": "a calculated one from the Alexandria database"}, "values": {"lines_allowed_by_symmetry": 15, "strongest_line_cm-1": null, "strongest_line_percent_of_area": null, "strongest_line_efficiency_1e-9_per_cm_per_sr": null, "total_efficiency_1e-9_per_cm_per_sr": null, "lines": [{"frequency_cm-1": 80, "symmetry": "B1g", "kinetic_energy_and_motion": "O 100%"}, {"frequency_cm-1": 100, "symmetry": "B2g", "kinetic_energy_and_motion": "In 88%"}, {"frequency_cm-1": 115, "symmetry": "B3g", "kinetic_energy_and_motion": "In 70%, O 30%"}, {"frequency_cm-1": 159, "symmetry": "B3g", "kinetic_energy_and_motion": "O 71%, In 29%; stretches Fe–O"}, {"frequency_cm-1": 242, "symmetry": "B1g", "kinetic_energy_and_motion": "O 100%"}, {"frequency_cm-1": 263, "symmetry": "Ag", "kinetic_energy_and_motion": "In 97%"}, {"frequency_cm-1": 289, "symmetry": "B2g", "kinetic_energy_and_motion": "O 93%"}, {"frequency_cm-1": 377, "symmetry": "B1g", "kinetic_energy_and_motion": "O 100%"}, {"frequency_cm-1": 451, "symmetry": "B2g", "kinetic_energy_and_motion": "O 100%"}, {"frequency_cm-1": 511, "symmetry": "Ag", "kinetic_energy_and_motion": "O 99%; stretches Fe–O"}, {"frequency_cm-1": 551, "symmetry": "B3g", "kinetic_energy_and_motion": "O 99%; stretches Te–O"}, {"frequency_cm-1": 557, "symmetry": "B2g", "kinetic_energy_and_motion": "O 95%"}, {"frequency_cm-1": 567, "symmetry": "Ag", "kinetic_energy_and_motion": "O 98%; stretches Fe–O"}, {"frequency_cm-1": 663, "symmetry": "Ag", "kinetic_energy_and_motion": "O 100%; stretches Te–O"}, {"frequency_cm-1": 782, "symmetry": "Ag", "kinetic_energy_and_motion": "O 100%; stretches Te–O"}], "optical_modes_by_where_symmetry_allows_them": {"Raman": "5Ag + 3B1g + 4B2g + 3B3g", "infrared": "6B1u + 6B2u + 5B3u", "neither Raman nor infrared": "Au"}}, "ground_state": {"method": "r²SCAN+U", "program": "dft", "energy_above_hull_meV_per_atom": 124, "magnetic_order": "antiferromagnetic"}, "notes_on_the_results": {"notes": ["In r²SCAN+U the crystal has no gap, so any laser would be in resonance.", "Its harmonic spectrum, by frozen waves, leaves it unsettled whether any mode is imaginary. The lowest came out at 16i cm⁻¹ at q = (0, 0, 1/6).", "The remaining notes are on the crystal's structure and ground state.", "The ground state's Fermi level lies about 1.1 eV below a gap of about 0.9 eV, with 2 holes between them for every 24 atoms.", "The crystal comes out as a metal with its U, which suits insulators: a U favours moments, and an order of charges or orbitals that would open a gap can be missed."]}, "run_times": {"this_property": ["r²SCAN+U finite-difference Γ-point phonons with their ground state (24 atoms, 324 k-points, spin-polarised): 32 min on 16 vCPUs (AMD EPYC)."]}}